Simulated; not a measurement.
{"formula": "C19H14O3", "space_group": "P-1", "property": "refractive index and optical absorption", "method": {"name": "r²SCAN+rVV10 by independent particles, moved to HSE06's gap, without excitons, local fields, phonons or spin–orbit coupling", "program": "dft", "known_error": "In our tests on three crystals of molecules or rare-gas atoms the refractive index was 6 to 9% too high, partly because their relaxed cells are denser than the measured ones."}, "notes": ["Local fields, which are strong in a molecule or a molecular ion, would lower the index most along its bonds, and can halve the birefringence, though they hardly changed a carbonate's.", "The onsets rest on HSE06's gap, which is too narrow in such crystals, and leave out excitons, which lower a real edge and so take back much of that error, or reverse it. In our two tests, that gap lay 0.3 and 0.4 eV above the measured edge of absorption.", "Coordinates of k are in the reciprocal axes of the conventional cell.", "The remaining notes are on the crystal's structure and ground state.", "In a crystal of molecules, the gap in r²SCAN+rVV10 was typically 35 to 45% narrower than by G₀W₀ in our tests."], "structure": {"cell": {"a": 8.217, "b": 8.481, "c": 10.768, "alpha": 87.28, "beta": 69.37, "gamma": 77.83}, "sites": [["C", "2i", 0.011, 0.2471, 0.4913], ["C", "2i", 0.0105, 0.1074, 0.6968], ["C", "2i", 0.0935, 0.127, 0.5573], ["C", "2i", 0.0965, 0.9848, 0.7593], ["C", "2i", 0.1509, 0.6554, 0.4413], ["C", "2i", 0.1578, 0.7903, 0.2357], ["C", "2i", 0.1902, 0.2693, 0.0802], ["C", "2i", 0.2363, 0.678, 0.3051], ["C", "2i", 0.2412, 0.5263, 0.5062], ["C", "2i", 0.2456, 0.4157, 0.7099], ["C", "2i", 0.2451, 0.7866, 0.0884], ["C", "2i", 0.2548, 0.8854, 0.687], ["C", "2i", 0.2576, 0.0246, 0.4868], ["C", "2i", 0.2818, 0.3349, 0.1446], ["C", "2i", 0.2825, 0.1835, 0.9604], ["C", "2i", 0.3361, 0.9047, 0.5499], ["C", "2i", 0.4417, 0.7668, 0.0325], ["C", "2i", 0.4651, 0.3151, 0.0897], ["C", "2i", 0.4655, 0.1677, 0.9032], ["H", "2i", 0.0376, 0.9684, 0.8646], ["H", "2i", 0.076, 0.2596, 0.3859], ["H", "2i", 0.0468, 0.2849, 0.1231], ["H", "2i", 0.161, 0.4353, 0.8137], ["H", "2i", 0.2092, 0.4033, 0.2369], ["H", "2i", 0.2567, 0.2929, 0.6773], ["H", "2i", 0.211, 0.1307, 0.9115], ["H", "2i", 0.3175, 0.7909, 0.7366], ["H", "2i", 0.3189, 0.0437, 0.3816], ["H", "2i", 0.3642, 0.601, 0.2543], ["H", "2i", 0.3775, 0.4377, 0.6938], ["H", "2i", 0.4604, 0.824, 0.4963], ["H", "2i", 0.4623, 0.8984, 0.1905], ["H", "2i", 0.4617, 0.6347, 0.8612], ["O", "2i", 0.1582, 0.7925, 0.0157], ["O", "2i", 0.1596, 0.5306, 0.6382], ["O", "2i", 0.3741, 0.4274, 0.4468]], "relaxed_in": "r²SCAN+rVV10", "starting_structure": "a measured one from the Crystallography Open Database"}, "values": {"refractive_index_at_long_wavelengths": 1.86, "electronic_permittivity": 3.44, "refractive_index_at_589_nm": 1.94, "refractive_index_at_589_nm_by_polarisation": {"at 27° from b": 1.66, "at 15° from c": 1.98, "at 41° from a": 2.15}, "birefringence_at_long_wavelengths": 0.404, "birefringence_at_589_nm": 0.491, "abbe_number": 12, "onset_of_direct_absorption_at_1_per_μm_eV": 3.32, "onset_above_band_gap_eV": 0.13, "onset_of_direct_absorption_at_10_per_μm_eV": 3.51, "direct_absorption_at_589_nm_per_μm": 0, "efficiency_of_an_ideal_solar_cell_0.5_μm_thick_by_direct_absorption_percent": 2.0}, "ground_state": {"method": "r²SCAN+rVV10", "program": "dft", "energy_above_hull_meV_per_atom": 196, "magnetic_order": "none"}, "notes_on_the_results": {"notes": ["Every transition is moved up by 0.67 eV, which makes the least direct gap 3.32 eV, as in HSE06. The band gap in HSE06 is 3.19 eV, and without phonons nothing is absorbed between the two.", "The transition across r²SCAN+rVV10's least direct gap, at a point near k = (0.22, 0.21, −0.35), is weak: its Kane energy 2|p|²/m is 0.04 eV, as a mean over polarisations. The first transition at that point whose mean Kane energy is 1 eV or more lies 1.10 eV higher.", "Some polarisation reaches 1 per μm at 3.32 eV, and at 3.86 eV all of them do, a spread of 0.53 eV. The first polarisation lies at 42° from c and the last at 17° from b, 78° apart.", "Up to 10 eV, the mean ε₂, smoothed by 0.1 eV, has 6 peaks, of which the lowest in energy and the most prominent are 1.5 at 3.6 eV, 4.9 at 4.6 eV, 2.9 at 6.2 eV and 1.4 at 7.3 eV.", "Sunlight (AM1.5G) offers 1.1 mA/cm² above the band gap of 3.19 eV, of which a film 500 nm thick on a mirror, with no reflection at its front, absorbs 0.8 by direct transitions. With only the radiative loss of a perfect absorber with that gap, a film's efficiency would be 2.0%.", "The remaining notes are on the crystal's structure and ground state.", "Its volume ends 6% smaller than in the measured structure from which it began. The calculation leaves out thermal and zero-point expansion."]}, "run_times": {"this_property": ["HSE06 single point with band energies (72 atoms, 18 k-points, bands at 7 k-points): 36 s on 32 vCPUs (Intel Xeon).", "r²SCAN+rVV10 single point with independent-particle optics (72 atoms, 32 k-points, 16-point k-mesh for the optics, 277 bands, k·p interpolation between the k-points): 50 s on 16 vCPUs (AMD EPYC).", "r²SCAN+rVV10 single point with independent-particle optics (72 atoms, 32 k-points, 1 k-point for the optics, 100 empty bands): 69 s on 16 vCPUs (Intel Xeon).", "Together these used 51 vCPU-minutes."]}}